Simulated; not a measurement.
{"formula": "BaHfSi3O9", "space_group": "P-6c2", "property": "point defect", "of": {"defect": "Al on Hf's site"}, "method": {"name": "HSE06 supercell at one k-point, with the atoms held where r²SCAN left them after a search in PBEsol, and corrected for its size", "program": "VASP 6.6.1, with our DFT code for the band gap and the permittivities, and pydefect 0.10.1 for the correction", "known_error": "Only two deep acceptors' levels were checked, which were 0.06 and 0.13 eV deeper than measured; it binds localised holes less deeply than our study in r²SCAN, by up to 2 eV in the widest gaps."}, "notes": ["Charges from +1 to −1 were calculated, in a supercell of 84 atoms whose images lie 10.0 Å apart. There, at one mean-value k-point, away from Γ, VASP relaxed nine defect structures with PBEsol, and then, with r²SCAN, the best at each charge that the defect held. A relaxation stops, often at its first step in the second functional, once it is predicted to gain under 4 meV more in the first or 8 meV in the second, and that gain is counted. One that runs out of steps may have up to 50 meV left. The size correction (after Kumagai and Oba) uses a static permittivity of 8.5 to 8.9 by axis.", "Only the nearest neighbours are listed, so longer bonds may be left out.", "The remaining notes are on the crystal's structure and ground state.", "The gap in r²SCAN is typically 20 to 30% too narrow, by our tests."], "caution": "Some of these results are doubtful; see the notes after them.", "values": {"host_band_gap_eV": 6.48, "stable_charges": [0, -1], "further_charges_may_be_stable": true, "transition_levels": [{"charges": "0/-1", "above_valence_band_eV": 0.91, "below_conduction_band_eV": 5.56}]}, "structure": {"cell": {"a": 6.772, "c": 10.021}, "sites": [["Ba", "2a", 0, 0, 0], ["Hf", "2c", "1/3", "2/3", 0], ["Si", "6k", 0.4443, 0.0529, 0.25], ["O", "6k", 0.4202, 0.2827, 0.25], ["O", "12l", 0.0869, 0.4081, 0.1165]], "relaxed_in": "r²SCAN", "starting_structure": "a calculated one from the Materials Project"}, "ground_state": {"method": "r²SCAN", "program": "our DFT code", "energy_above_hull_meV_per_atom": 0, "magnetic_order": "none"}, "notes_on_the_results": {"notes": ["VASP then ran HSE06 on two of the defect's structures and on the perfect cell, with the atoms held. Those are the states that were stable in r²SCAN or might become so, and the hybrid hasn't tested any other charge. The valence-band top is the perfect cell's highest level, moved by r²SCAN's step from its k-point to the true top, and the gap of 6.5 eV is HSE06's by our DFT code. These values leave out spin–orbit coupling, which hardly changes the ground state's gap.", "As the Fermi level rises through the gap, the defect's charge goes from 0 to −1. (0/−1) lies 0.91 eV above the valence-band top and 5.56 eV below the conduction-band bottom. No positive state was found to be stable in the gap (but no starting structure put a second hole into the first one's distortion).", "Counting from the valence-band top, the study from r²SCAN's energies, in the same gap, has (0/−1) at 1.83 eV. That study's energy at a charge of 0 isn't plain r²SCAN's, whose self-interaction tends to spread a carrier. The trapped hole's energy is taken from its orbital, as calculated in the same structure without that carrier.", "At a charge of −1, it has 6 O at 1.93 Å, where Hf had 6 O at 2.07 Å. At a charge of 0, with one unpaired electron and 69% of the atoms' spin on one O, it has 6 O at 1.85 to 2.06 Å, where Hf had 6 O at 2.07 Å.", "With self-interaction taken out, the study in r²SCAN traps a hole 1.83 eV from the valence-band top, at a charge of 0. Methods can differ by half an eV or more on such a carrier, even on one structure.", "At a charge of +1, r²SCAN's own state would be stable. It is left out, since this method can't put a further hole's energy on the same footing as the trapped first one's, so the defect may well turn positive.", "HSE06 often makes so wide a gap too narrow, by a few tenths of an eV or, in the widest, by over 2 eV, so levels may lie further from one edge or both than is given, and one just inside the true gap may be missed."]}, "run_times": {"this_property": ["Our DFT code, r²SCAN single point (28 atoms, 48 k-points): 12 s on 4 vCPUs (AMD EPYC 9R45).", "Our DFT code, HSE06 single point with band energies (28 atoms, 18 k-points, bands at 1 k-point): 69 s on 16 vCPUs (AMD EPYC).", "Our DFT code, r²SCAN single point with band energies (28 atoms, 75 k-points, bands at 4 k-points): 25 s on 4 vCPUs (AMD EPYC).", "Our DFT code, r²SCAN DFPT Γ-point phonons, permittivity and Born charges with their ground state (28 atoms, 48 k-points, further k-points of its own for the field's response): 93 s on 16 vCPUs (AMD EPYC).", "pydefect, finite-size charge corrections, 15 runs: 2 to 4 s each on 4 vCPUs (AMD EPYC), summing to 39 s.", "Its runs, timed or not, include those on the perfect crystal, and the semilocal search for the defect's structures."]}}